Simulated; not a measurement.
{"formula": "BaYAgSe3", "space_group": "Cmcm", "property": "point defect", "of": {"defect": "La on Ba's site"}, "method": {"name": "r²SCAN+rVV10 supercell at one k-point, searched from several starting structures in PBEsol, corrected for its size, and set against HSE06's band edges", "program": "VASP 6.6.1, with our DFT code for the band edges and the permittivity, and pydefect 0.10.1 for the correction", "known_error": "Twenty donors' levels were 0.15 eV from measured ones on average, but the seven deeper than 0.1 eV were 0.4 off and the worst 1.4; formation energies were 0.5 eV off for Schottky and Frenkel pairs, nearly all in halides, and a like calculation of neutral oxygen vacancies was 0.8 eV off."}, "notes": ["Charges from +1 to −1 were calculated, in a supercell of 48 atoms whose images lie 9.5 Å apart. There, at one mean-value k-point, away from Γ, VASP relaxed nine defect structures with PBEsol, and then, with r²SCAN+rVV10, the best at each charge that the defect held. A relaxation stops, often at its first step in the second functional, once it is predicted to gain under 4 meV more in the first or 8 meV in the second, and that gain is counted. One that runs out of steps may have up to 50 meV left. The size correction (after Kumagai and Oba) uses a static permittivity of 12.8 to 16.5 by axis.", "Only the nearest neighbours are listed, so longer bonds may be left out.", "The remaining notes are on the crystal's structure and ground state.", "r²SCAN+rVV10 puts Cu's and Ag's filled d levels too high, so such a compound's gap is typically 0.6 to 1.1 eV too narrow, and can close."], "caution": "Some of these results are doubtful; see the notes after them.", "values": {"host_band_gap_eV": 2.07, "stable_charges": [1, 0], "transition_levels": [{"charges": "+1/0", "above_valence_band_eV": 2.03, "below_conduction_band_eV": 0.04, "kind": "shallow donor"}], "formation_energy_with_fermi_level_at_valence_band_top_eV": {"+1": -0.35, "0": 1.68}, "formation_energy_with_fermi_level_in_mid_gap_eV": 0.68, "growth_for_these_energies": {"favours_the_defect": "most", "chemical_potentials_from_elements_at_0_K_eV": {"La": -5.39, "Ba": -4.79}, "in_equilibrium_with": ["elemental Ag", "solid BaY₂Se₄ from the Materials Project", "solid Ag₂Se from the Materials Project", "solid La₁₀Se₁₉ from the Materials Project"]}}, "structure": {"cell": {"a": 4.253, "b": 14.098, "c": 10.678}, "sites": [["Ag", "4c", 0, 0.4682, 0.25], ["Ba", "4c", 0, 0.7503, 0.25], ["Y", "4a", 0, 0, 0], ["Se", "4c", 0, 0.0787, 0.25], ["Se", "8f", 0, 0.3629, 0.0494]], "relaxed_in": "r²SCAN+rVV10", "starting_structure": "a measured one from the Crystallography Open Database"}, "ground_state": {"method": "r²SCAN+rVV10", "program": "our DFT code", "energy_above_hull_meV_per_atom": 0, "magnetic_order": "none"}, "notes_on_the_results": {"notes": ["Aligned by the mean electrostatic potential, HSE06's valence-band top lies 0.32 eV below r²SCAN+rVV10's, and its conduction-band bottom 0.15 eV above r²SCAN+rVV10's, whose gap is 1.60 eV with the supercell's settings. Unless it is said below, a deep level stays put while those edges move, so its depth changes by that edge's shift.", "The level (+1/0) is shallow: no deeper state of its electron was found by a search that began in PBEsol, and a hydrogen-like model with a calculated band mass of 0.67 free-electron masses binds it by roughly 0.04 eV.", "At a charge of +1, it has 8 Se at 3.09 to 3.55 Å and 2 Ag at 3.68 to 3.78 Å, where Ba had 8 Se at 3.22 to 3.57 Å and 2 Ag at 3.74 Å.", "Where La has a partly filled d or f shell, its levels are less sure, since r²SCAN misplaces such a shell. At a charge of −1 the extra electrons spread widely from each of the search's usual starting structures that settled in PBEsol, whose conduction band lies too low. So four distorted starting structures were relaxed again at a k-point where that band lies 0.45 eV higher. None gave a settled structure with those electrons localised in the gap. A DX centre isn't ruled out.", "With the Fermi level at the valence-band top, the formation energy is 4.06 eV at a charge of −1. By these runs that charge is never stable, and in a larger cell the defect may not keep it.", "With the Fermi level less than 0.35 eV above the valence-band top its energy is below zero, so it would form until it had pushed the Fermi level back."]}, "run_times": {"this_property": ["Our DFT code, r²SCAN single point, 2 runs (12 atoms): 15 s (48 k-points) and 25 s (144 k-points) on 4 vCPUs (AMD EPYC).", "Our DFT code, r²SCAN single point with band energies (12 atoms, 48 k-points, bands at 52 k-points): 10 s on 16 vCPUs (AMD EPYC).", "Our DFT code, r²SCAN single point with band energies, 2 runs (12 atoms): 11 s (48 k-points, bands at 8 k-points) and 13 s (81 k-points, bands at 4 k-points) on 4 vCPUs (AMD EPYC).", "Our DFT code, HSE06 single point (12 atoms, 48 k-points): 1.8 min on 16 vCPUs (AMD EPYC).", "Our DFT code, r²SCAN DFPT Γ-point phonons, permittivity and Born charges with their ground state (12 atoms, 81 k-points, further k-points of its own for the field's response): 76 s on 16 vCPUs (AMD EPYC).", "pydefect, finite-size charge corrections, 10 runs: 2 to 3 s each on 4 vCPUs, summing to 25 s.", "Its runs, timed or not, include those on the perfect crystal, and any on an element, but not those behind its hull of competing phases."]}}